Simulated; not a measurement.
{"material": "amorphous SiO₂/largely crystalline HfO₂ with an oxide layer of 75% V and 25% Tc", "family": "dipole layers between amorphous silica and largely crystalline hafnia", "design": {"dopant": "Tc", "codopant": "V", "share": 75}, "added_cations_1e14_per_cm2": {"Tc": 1.81, "V": 5.44}, "method": "Learned potentials made this structure. NEP89 quenched the two films, and PET-MAD relaxed them, and then, with every mass set to 25 u, melted the middle of the stack at 5000 K, held it at 3200 K for 4.5 ps, cooled it to 1400 K in 9 ps and then to 100 K, and relaxed it. r²SCAN at 500 eV (PAW, Γ point, dipole correction) then relaxed it for up to 12 steps, towards 0.12 eV/Å. Atoms tagged 0 stayed where the potentials put them, and those tagged 2 moved as one body. The undoped stacks' and crystalline oxides' values were calculated beforehand in the DFT code, with the same PAW files. A threshold shift is the vacuum step of a blank, which is the same stack with a layer of HfO₂, less this stack's. In trials with Tc alone, no chain of bonds joined the silica to the hafnia in 8 of 11 cells. The shift of such a cell is that of two separate faces with the oxide between them, and not of a bonded gate stack.", "check_against_measurements": "This method missed its check: for six elements, differences between mean shifts were 0.32 V off, where 0.25 was allowed and predicting no change gives 0.44. That supports a large change's direction, and not its size. The other quantities are unchecked. No measured shift was compared for Tc. No measured shift was compared for V.", "limits": "There is no silicon channel, gate metal or fixed charge, and the layer was put at the interface by hand. The potentials have no explicit long-range electrostatics. PET-MAD's energies favour large dipoles more than r²SCAN's do, so it probably exaggerates differences between layers. The slab's free faces can set its gap. The melt's height is fixed by an assumed volume for each oxide, which the added thickness mostly repeats.", "note": "This is one small glass. Its step scatters from glass to glass by 0.6 to 1.2 V, depending on the layer, so only the mean of many is a prediction. A state's shares are as the DFT code divides it among the atoms, and another division would give other shares.", "zero_of_the_shifts": "The blank only adds HfO₂ to HfO₂, which should shift nothing, yet its vacuum step lies 0.26 ± 0.05 V from that of the stack with no layer, for an unknown cause. So the zero of these shifts is unsure by about that much, and those from the blank were mostly more negative than the measured ones. This layer's mean shift is negative from the blank and positive from the stack with no layer, so the calculation doesn't show which way it moves a threshold.", "left_out_of_the_mean_because": "the gap was under 0.2 eV", "r2SCAN": {"vacuum_step_hafnia_less_silica_eV": -3.126, "slab_gap_eV": 0.02, "highest_filled_state_shares": {"O": 0.95, "Si": 0.05, "Hf": 0.0, "V": 0.0, "Tc": 0.0}, "lowest_empty_state_shares": {"O": 0.32, "Si": 0.0, "Hf": 0.02, "V": 0.45, "Tc": 0.21}, "threshold_shift_V": 2.358, "largest_force_left_eV_per_angstrom": 0.116, "dopants": {"Tc": {"effective_coordination_number": 3.85, "oxygen_bond_angstrom": 1.715, "share_of_its_oxygens_on_Si": 0.0, "share_of_its_oxygens_on_Hf": 0.25}, "V": {"effective_coordination_number": 3.88, "oxygen_bond_angstrom": 1.724, "share_of_its_oxygens_on_Si": 0.22, "share_of_its_oxygens_on_Hf": 0.52}}, "Si_O_Si_bridges": 45, "oxygens_on_one_Si": 6, "O_O_bonds": 0}, "structure_from_the_learned_potentials": {"cell_angstrom": [10.5, 10.5, 31.0], "elements": "O Si Si O O Si Si O O Si O O O O O O Si Si O O O O O Si O O O O O Si O O Si Si Si O O O O O Si O Si O O Si O Si O O O O O O Si Si Si O Si O Si O O O O O Si Si Si O O O O O Hf O O O O O Hf O Hf O Hf O O O O Hf O O O O O Hf O Hf Hf O Hf O O Hf Hf O O O O Hf O O Hf O O Hf Hf O Hf Hf O Hf Hf O O O Hf O O O O Hf O Hf O O Hf Hf O O O O O O V V Tc O O O V O O V O O O O O O O O O O Tc O O O O O V V O O", "tags": "100010010110110111110011000011111010011100101100100110011100101100100111222212212121221211222221122221211212112212211212111111212112211222111111111111111111111111111111111111", "positions_angstrom": [[0.375, 1.512, 12.365], [0.858, 0.258, 6.737], [0.683, 7.931, 6.389], [0.767, 7.976, 8.019], [8.75, 3.415, 13.559], [5.648, 7.048, 6.644], [1.409, 3.101, 6.802], [4.256, 7.251, 12.417], [6.904, 7.275, 5.591], [1.404, 1.032, 13.578], [10.434, 9.513, 12.32], [8.52, 2.298, 8.264], [7.276, 7.364, 17.017], [9.583, 2.723, 15.967], [2.857, 6.079, 8.109], [0.754, 2.998, 20.135], [2.793, 6.592, 12.268], [9.26, 3.951, 14.979], [9.136, 7.651, 11.251], [1.836, 9.037, 10.452], [10.346, 3.455, 6.544], [1.143, 9.414, 5.855], [2.266, 10.283, 12.963], [9.31, 9.249, 11.204], [4.306, 6.373, 5.988], [8.108, 4.556, 7.043], [7.948, 8.412, 7.676], [8.141, 2.042, 5.791], [7.992, 10.089, 11.635], [7.626, 2.558, 9.641], [8.396, 5.254, 11.846], [2.489, 5.961, 10.824], [5.221, 7.809, 11.23], [8.178, 8.204, 6.055], [6.588, 10.322, 10.855], [1.36, 10.481, 8.26], [1.685, 6.778, 5.861], [3.939, 1.656, 8.973], [6.629, 9.253, 9.653], [1.708, 7.698, 12.658], [8.206, 0.493, 6.345], [6.148, 6.028, 7.792], [9.14, 3.851, 12.026], [6.993, 0.261, 7.44], [2.594, 5.435, 13.415], [1.487, 9.172, 12.061], [1.627, 2.932, 8.389], [8.802, 3.104, 6.868], [9.916, 9.561, 9.731], [5.395, 8.51, 7.373], [6.852, 3.969, 9.294], [8.634, 2.818, 10.9], [4.558, 7.1, 9.884], [9.749, 0.4, 6.859], [2.838, 5.842, 6.515], [3.0, 2.856, 9.369], [8.076, 6.515, 10.914], [6.645, 7.081, 11.375], [6.639, 9.308, 8.108], [1.596, 1.596, 6.169], [1.322, 2.841, 12.074], [2.412, 4.269, 6.229], [5.348, 9.462, 11.568], [6.663, 1.33, 10.214], [9.667, 7.594, 5.866], [8.064, 9.692, 5.35], [3.521, 5.847, 9.554], [0.899, 9.18, 9.11], [7.376, 5.182, 8.36], [8.251, 6.11, 9.351], [0.258, 4.061, 11.946], [3.881, 4.272, 9.476], [4.593, 6.527, 23.839], [4.263, 8.277, 25.65], [3.115, 10.027, 25.224], [7.072, 4.777, 25.603], [6.321, 10.333, 19.922], [9.516, 8.28, 25.647], [7.115, 10.031, 23.644], [0.098, 1.052, 18.06], [0.451, 1.278, 24.117], [2.138, 6.962, 17.911], [5.708, 4.777, 24.125], [8.5, 4.929, 21.391], [3.118, 3.027, 25.221], [1.82, 4.783, 25.6], [2.907, 1.752, 19.8], [7.121, 6.521, 23.642], [0.629, 4.489, 18.092], [7.487, 10.087, 21.441], [4.591, 3.027, 23.831], [4.589, 10.03, 23.839], [9.842, 6.531, 23.834], [1.818, 1.278, 25.59], [9.515, 4.783, 25.65], [2.312, 10.1, 21.646], [0.881, 8.356, 21.916], [8.371, 6.528, 25.227], [5.706, 1.28, 24.128], [9.513, 1.273, 25.645], [8.369, 3.028, 25.232], [3.862, 9.688, 20.267], [1.865, 3.031, 23.637], [2.186, 2.858, 21.54], [4.775, 4.942, 20.09], [7.121, 3.028, 23.645], [3.385, 8.155, 22.061], [9.841, 3.032, 23.842], [0.795, 1.19, 21.96], [9.968, 1.366, 20.253], [9.835, 10.028, 23.829], [7.074, 8.277, 25.595], [10.052, 4.636, 20.004], [1.865, 10.025, 23.636], [1.87, 6.527, 23.637], [7.329, 3.048, 21.437], [7.314, 6.52, 21.603], [4.26, 1.282, 25.649], [2.158, 0.654, 18.26], [3.117, 6.526, 25.225], [3.479, 1.24, 22.025], [4.86, 1.157, 20.293], [1.967, 6.397, 21.541], [5.98, 4.783, 21.937], [0.758, 4.744, 21.971], [8.526, 8.076, 21.303], [0.456, 4.782, 24.122], [2.166, 2.361, 17.145], [1.822, 8.28, 25.594], [3.513, 6.733, 20.16], [8.556, 1.355, 21.767], [8.369, 10.027, 25.226], [7.072, 1.282, 25.604], [10.248, 8.505, 20.159], [5.938, 8.38, 21.962], [4.262, 4.773, 25.644], [0.455, 8.281, 24.119], [5.704, 8.279, 24.125], [0.462, 6.514, 20.174], [6.075, 1.321, 21.978], [6.393, 1.798, 16.342], [5.724, 3.058, 20.032], [5.337, 5.616, 17.928], [0.144, 4.817, 14.747], [8.582, 6.122, 17.045], [1.225, 7.976, 17.111], [5.249, 0.573, 16.472], [2.319, 2.764, 10.859], [8.724, 2.947, 19.858], [4.658, 7.165, 15.779], [10.083, 1.088, 16.322], [8.706, 5.584, 18.645], [6.015, 9.551, 16.387], [4.528, 8.117, 20.746], [9.957, 6.797, 16.553], [1.172, 10.134, 19.938], [10.452, 8.451, 18.207], [0.77, 0.689, 15.039], [3.271, 4.596, 21.429], [3.324, 4.267, 18.754], [4.142, 0.705, 15.218], [2.629, 4.849, 16.08], [8.22, 4.89, 15.818], [4.357, 0.744, 18.057], [5.48, 7.193, 17.232], [9.013, 10.109, 20.022], [2.152, 2.52, 13.51], [1.558, 7.2, 15.336], [8.862, 0.117, 16.174], [4.745, 8.251, 18.333], [2.146, 4.006, 17.589], [1.689, 5.608, 14.874], [5.916, 6.708, 20.184], [2.121, 9.483, 17.121]]}, "structure_after_r2SCAN": {"cell_angstrom": [10.5, 10.5, 31.0], "elements": "O Si Si O O Si Si O O Si O O O O O O Si Si O O O O O Si O O O O O Si O O Si Si Si O O O O O Si O Si O O Si O Si O O O O O O Si Si Si O Si O Si O O O O O Si Si Si O O O O O Hf O O O O O Hf O Hf O Hf O O O O Hf O O O O O Hf O Hf Hf O Hf O O Hf Hf O O O O Hf O O Hf O O Hf Hf O Hf Hf O Hf Hf O O O Hf O O O O Hf O Hf O O Hf Hf O O O O O O V V Tc O O O V O O V O O O O O O O O O O Tc O O O O O V V O O", "tags": "100010010110110111110011000011111010011100101100100110011100101100100111222212212121221211222221122221211212112212211212111111212112211222111111111111111111111111111111111111", "positions_angstrom": [[0.419, 1.417, 12.339], [0.858, 0.258, 6.737], [0.683, 7.931, 6.389], [0.767, 7.976, 8.019], [8.759, 3.294, 13.56], [5.648, 7.048, 6.644], [1.409, 3.101, 6.802], [4.256, 7.194, 12.43], [6.904, 7.275, 5.591], [1.472, 0.931, 13.529], [10.456, 9.436, 12.352], [8.52, 2.298, 8.264], [7.397, 7.03, 17.03], [9.616, 2.364, 15.927], [2.857, 6.079, 8.109], [0.929, 2.605, 20.156], [2.798, 6.528, 12.269], [9.34, 3.657, 15.004], [9.119, 7.634, 11.266], [1.832, 8.966, 10.448], [10.346, 3.455, 6.544], [1.143, 9.414, 5.855], [2.33, 10.196, 12.903], [9.324, 9.225, 11.226], [4.306, 6.373, 5.988], [8.108, 4.556, 7.043], [7.948, 8.412, 7.676], [8.141, 2.042, 5.791], [8.012, 10.077, 11.653], [7.621, 2.551, 9.636], [8.436, 5.228, 11.894], [2.477, 5.953, 10.808], [5.233, 7.763, 11.251], [8.178, 8.204, 6.055], [6.61, 10.295, 10.862], [1.36, 10.481, 8.26], [1.685, 6.778, 5.861], [3.933, 1.667, 8.947], [6.664, 9.238, 9.655], [1.715, 7.621, 12.7], [8.206, 0.493, 6.345], [6.148, 6.028, 7.792], [9.143, 3.803, 12.041], [6.993, 0.261, 7.44], [2.632, 5.288, 13.35], [1.499, 9.08, 12.054], [1.627, 2.932, 8.389], [8.802, 3.104, 6.868], [9.931, 9.562, 9.761], [5.395, 8.51, 7.373], [6.852, 3.969, 9.294], [8.634, 2.808, 10.891], [4.57, 7.074, 9.897], [9.749, 0.4, 6.859], [2.838, 5.842, 6.515], [2.992, 2.865, 9.361], [8.083, 6.475, 10.94], [6.64, 7.006, 11.404], [6.639, 9.308, 8.108], [1.596, 1.596, 6.169], [1.332, 2.772, 12.067], [2.412, 4.269, 6.229], [5.384, 9.415, 11.585], [6.667, 1.312, 10.226], [9.667, 7.594, 5.866], [8.064, 9.692, 5.35], [3.52, 5.839, 9.549], [0.899, 9.18, 9.11], [7.376, 5.182, 8.36], [8.255, 6.081, 9.377], [0.264, 3.989, 11.989], [3.889, 4.264, 9.476], [4.838, 6.108, 23.855], [4.508, 7.858, 25.666], [3.36, 9.608, 25.24], [7.317, 4.358, 25.619], [6.525, 9.944, 19.933], [9.761, 7.861, 25.663], [7.36, 9.612, 23.66], [0.26, 0.708, 18.068], [0.696, 0.858, 24.133], [2.259, 6.604, 17.91], [5.953, 4.357, 24.141], [8.712, 4.524, 21.402], [3.363, 2.608, 25.237], [2.065, 4.364, 25.616], [3.08, 1.342, 19.825], [7.366, 6.102, 23.658], [0.786, 4.088, 18.084], [7.68, 9.676, 21.45], [4.836, 2.608, 23.847], [4.834, 9.611, 23.855], [10.087, 6.112, 23.85], [2.063, 0.858, 25.606], [9.76, 4.364, 25.666], [2.522, 9.68, 21.651], [1.084, 7.953, 21.949], [8.616, 6.108, 25.243], [5.951, 0.86, 24.144], [9.758, 0.854, 25.661], [8.614, 2.609, 25.248], [4.066, 9.299, 20.285], [2.11, 2.612, 23.653], [2.379, 2.45, 21.544], [4.958, 4.525, 20.06], [7.366, 2.609, 23.662], [3.588, 7.736, 22.046], [10.086, 2.612, 23.858], [1.004, 0.777, 21.974], [10.147, 0.976, 20.271], [10.08, 9.608, 23.845], [7.319, 7.858, 25.612], [10.248, 4.247, 20.003], [2.11, 9.605, 23.653], [2.115, 6.108, 23.653], [7.528, 2.65, 21.44], [7.504, 6.102, 21.61], [4.505, 0.863, 25.666], [2.305, 0.263, 18.276], [3.362, 6.107, 25.241], [3.688, 0.831, 22.041], [5.051, 0.757, 20.311], [2.204, 5.982, 21.554], [6.201, 4.362, 21.957], [0.986, 4.326, 22.0], [8.725, 7.649, 21.318], [0.701, 4.362, 24.139], [2.339, 1.981, 17.16], [2.067, 7.86, 25.61], [3.707, 6.313, 20.151], [8.752, 0.968, 21.785], [8.614, 9.608, 25.242], [7.316, 0.862, 25.621], [10.441, 8.084, 20.203], [6.153, 7.966, 21.968], [4.507, 4.354, 25.66], [0.7, 7.862, 24.135], [5.948, 7.86, 24.141], [0.692, 6.103, 20.204], [6.279, 0.906, 21.995], [6.612, 1.377, 16.408], [5.91, 2.648, 20.042], [5.503, 5.206, 17.93], [0.251, 4.484, 14.812], [8.72, 5.817, 17.092], [1.33, 7.61, 17.117], [5.387, 0.227, 16.452], [2.328, 2.756, 10.856], [8.9, 2.553, 19.861], [4.717, 6.776, 15.849], [10.23, 0.773, 16.318], [8.907, 5.286, 18.693], [6.029, 9.159, 16.293], [4.746, 7.702, 20.704], [10.076, 6.495, 16.54], [1.371, 9.713, 19.939], [10.575, 8.056, 18.247], [0.9, 0.518, 15.001], [3.483, 4.175, 21.43], [3.472, 3.878, 18.756], [4.287, 0.521, 15.22], [2.77, 4.467, 16.042], [8.335, 4.557, 15.929], [4.51, 0.348, 18.045], [5.6, 6.81, 17.26], [9.223, 9.703, 20.083], [2.175, 2.438, 13.495], [1.69, 6.841, 15.352], [9.073, -0.274, 16.15], [4.919, 7.851, 18.43], [2.312, 3.63, 17.564], [1.807, 5.264, 14.86], [6.113, 6.274, 20.19], [2.21, 9.132, 17.087]]}, "run_times": ["melt and quench of 2 cells with the learned potential PET-MAD, 64 runs (174 atoms): 2,580 to 5,944 s each on 4 vCPUs (AMD EPYC, Intel Xeon).", "r²SCAN relaxation, 127 runs (174 atoms): 127 to 1,290 s each on 16 vCPUs (AMD EPYC, Intel Xeon).", "HSE06 single point, 4 runs (174 atoms): 1,443 to 2,003 s each on 16 vCPUs (Intel Xeon)."]}